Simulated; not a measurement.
{"formula": "C9H6Cd2Cl3N7", "space_group": "P2_1", "property": "band gap under pressure", "method": {"name": "r²SCAN+rVV10, from cells of slightly less and more volume with the shape and atoms relaxed, at 0 K", "program": "dft", "known_error": "In our tests of r²SCAN on nine mostly stiff crystals without moments, the gap's dE/d ln V was on average 1.0 eV from the measured one and its dE/dP 7 meV per GPa, though a soft crystal's error per GPa can be many times that."}, "notes": ["The remaining notes are on the crystal's structure and ground state.", "The gap in r²SCAN+rVV10 is typically 20 to 30% too narrow, by our tests."], "caution": "Some of these results are doubtful; see the notes after them.", "values": {"gap_slope_with_pressure_meV_per_GPa": null, "gap_slope_with_log_volume_eV": null, "least_direct_gap_slope_with_log_volume_eV": null, "hydrostatic_bulk_modulus_GPa": null}, "structure": {"cell": {"a": 6.85, "b": 7.295, "c": 14.095, "beta": 92.19}, "sites": [["Cd", "2a", 0.1587, 0, 0.0759], ["Cd", "2a", 0.306, 0.2577, 0.8439], ["C", "2a", 0.0241, 0.2612, 0.6459], ["C", "2a", 0.128, 0.328, 0.3662], ["C", "2a", 0.1826, 0.3536, 0.2737], ["C", "2a", 0.2709, 0.3044, 0.4379], ["C", "2a", 0.3202, 0.2393, 0.6107], ["C", "2a", 0.3794, 0.3537, 0.2521], ["C", "2a", 0.4345, 0.365, 0.1536], ["C", "2a", 0.4689, 0.3062, 0.4177], ["C", "2a", 0.4782, 0.83, 0.6754], ["N", "2a", 0.0198, 0.2929, 0.5541], ["N", "2a", 0.2058, 0.2264, 0.6839], ["N", "2a", 0.2115, 0.2785, 0.532], ["N", "2a", 0.3443, 0.2734, 0.0825], ["N", "2a", 0.4138, 0.9217, 0.9718], ["N", "2a", 0.4149, 0.9593, 0.8792], ["N", "2a", 0.4426, 0.3121, 0.0054], ["H", "2a", -0.0239, 0.326, 0.384], ["H", "2a", 0.105, 0.7654, 0.3125], ["H", "2a", 0.0722, 0.3736, 0.2177], ["H", "2a", 0.3259, 0.8252, 0.6932], ["H", "2a", 0.4182, 0.7883, 0.527], ["H", "2a", 0.4765, 0.2231, 0.6135], ["Cl", "2a", 0.0185, 0.6484, 0.0765], ["Cl", "2a", 0.1496, 0.5797, 0.837], ["Cl", "2a", 0.3708, 0.881, 0.2195]], "relaxed_in": "r²SCAN+rVV10", "starting_structure": "a measured one from the Crystallography Open Database"}, "ground_state": {"method": "r²SCAN+rVV10", "program": "dft", "energy_above_hull_meV_per_atom": 222, "band_gap_eV": 3.51, "magnetic_order": "none"}, "notes_on_the_results": {"notes": ["Under pressure the structure rearranges, with atoms moving by up to 0.12 Å, so the numbers that follow may be far off, and don't count as results. With 2% less and more volume (steps of 0.02 in ln V), and the shape and atoms relaxed, the pressure changes by +0.46 and −0.40 GPa, which is a bulk modulus of 21.4 GPa. Each 1% of volume changes a by 0.31%, b by 0.57% and c by 0.11%, and the angles too. The r²SCAN+rVV10 gap changes by −20 meV when squeezed and by +18 meV when stretched, so dE/d ln V is 0.96 eV and dE/dP is −45.1 meV per GPa. The least direct gap changes by −14 meV when squeezed and by +13 meV when stretched, so its dE/d ln V is 0.66 eV and its dE/dP is −30.8 meV per GPa.", "Its elastic constants didn't settle whether the structure is mechanically stable, and these results are for it with its symmetry kept."]}, "run_times": {"this_property": ["r²SCAN+rVV10 relaxation in a fixed cell, 7 runs (54 atoms, 75 k-points): from 2.4 min (4 steps) to 5.2 min (11 steps) on 16 vCPUs, summing to 25 min.", "r²SCAN+rVV10 single point with band energies, 3 runs (54 atoms, 18 k-points, bands at 26 k-points): 15 to 41 s each on 16 vCPUs, summing to 78 s.", "Together these used 7.1 vCPU-hours."]}}